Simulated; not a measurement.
{"formula": "Sr7Zr(BO3)6", "space_group": "R-3", "property": "electronic permittivity and Born charges", "method": {"name": "HSE06 perturbation theory, with the ions held, on the structure from r²SCAN", "program": "dft", "known_error": "In our tests of HSE06 on 19 crystals without moments, the electronic permittivity was typically 2% from the measured one, and at worst 35% too low."}, "notes": ["The indices and the reflectance, at normal incidence, hold well below the gap and above the vibrations, and the polarisability is by Clausius and Mossotti's relation. A single permittivity is a mean over directions, and the single index and the reflectance follow from the mean electronic permittivity. The principal indices are listed lowest first, and the birefringence is their spread.", "Tensors have x along a and y in the plane of a and b, and a Born tensor is that of the atom at its site's listed position, with a row for each direction of the field. An element's sites are numbered in the structure's order.", "The structure's stability wasn't tested in HSE06.", "The remaining notes are on the crystal's structure and ground state.", "The gap in r²SCAN is typically 20 to 30% too narrow, by our tests."], "values": {"electronic_permittivity": 2.88, "refractive_index": 1.7, "principal_refractive_indices": [1.69, 1.69, 1.715], "birefringence": 0.024, "reflectance_below_the_gap": 0.067, "electronic_polarisability_Å3_per_formula_unit": 39.3, "electronic_permittivity_tensor": [[2.86, 0, 0], [0, 2.86, 0], [0, 0, 2.94]], "born_charges_e": [{"site": "Sr1", "mean": 2.47, "tensor": [[2.33, -0.07, 0], [0.07, 2.33, 0], [0, 0, 2.76]]}, {"site": "Sr2", "mean": 2.49, "tensor": [[2.49, 0.2, 0.06], [0.16, 2.54, 0.05], [0.12, -0.04, 2.42]]}, {"site": "Zr", "mean": 5.06, "tensor": [[5.08, 0.01, 0], [-0.01, 5.08, 0], [0, 0, 5.02]]}, {"site": "B", "mean": 2.09, "tensor": [[2.44, -0.74, -0.13], [-0.75, 1.2, -0.91], [-0.21, -0.63, 2.62]]}, {"site": "O1", "mean": -1.89, "tensor": [[-2.21, 0.41, -0.29], [0.53, -1.78, 0.3], [-0.34, 0.23, -1.68]]}, {"site": "O2", "mean": -2.09, "tensor": [[-1.52, 0.28, -0.23], [0.28, -2.1, 0.97], [-0.28, 1.07, -2.65]]}, {"site": "O3", "mean": -1.85, "tensor": [[-1.72, -0.14, -0.06], [-0.23, -1.82, -0.35], [-0.19, -0.34, -2.01]]}]}, "structure": {"cell": {"a": 12.511, "c": 9.448}, "sites": [["Sr", "3a", 0, 0, 0], ["Sr", "18f", 0.0415, 0.4618, 0.3177], ["Zr", "3b", 0, 0, 0.5], ["B", "18f", 0.055, 0.1997, 0.2426], ["O", "18f", 0.0093, 0.7441, 0.7973], ["O", "18f", 0.0423, 0.1575, 0.3837], ["O", "18f", 0.0501, 0.8678, 0.1564]], "relaxed_in": "r²SCAN", "starting_structure": "a calculated one from the Materials Cloud three-dimensional crystals database, as copied in the data set Massive Atomic Diversity"}, "ground_state": {"method": "r²SCAN", "program": "dft", "energy_above_hull_meV_per_atom": 0, "magnetic_order": "none"}, "run_times": {"this_property": ["HSE06 single point (32 atoms, 2×2×2 k-mesh): 14 s on 16 vCPUs (AMD EPYC).", "HSE06 DFPT permittivity and Born charges with their ground state (32 atoms, 2×2×2 k-mesh): 6.7 min on 16 vCPUs (AMD EPYC).", "Together these used 1.9 vCPU-hours."]}}